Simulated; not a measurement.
{"formula": "Ge2TeI2", "space_group": "R-3m", "property": "effective masses", "method": {"name": "r²SCAN+rVV10 without spin–orbit coupling or phonons, as the bare bands' conductivity masses, averaged over each edge's carriers at 300 K", "program": "The DFT code and BoltzTraP2 26.3.1", "known_error": "In our tests against HSE06 with spin–orbit coupling, r²SCAN's mean masses were 8% off for the electrons of 12 semiconductors and 13% off for the holes of nine, which were mostly too light."}, "notes": ["A carrier's mass is the harmonic mean over directions.", "The distance to the next band is the least at one k-point, among the states within 0.1 eV of the edge.", "Spin–orbit coupling on its heavy atoms can change the masses markedly.", "The remaining notes are on the crystal's structure and ground state.", "The gap in r²SCAN+rVV10 is typically 20 to 30% too narrow, by our tests.", "With spin–orbit coupling a gap in r²SCAN+rVV10 is usually too narrow, so it needn't be nearer the real one than the gap without."], "caution": "The crystal's structure or ground state is in some doubt; see the notes after the results.", "structure": {"cell": {"a": 4.211, "c": 30.978}, "sites": [["Ge", "6c", 0, 0, 0.3885], ["Te", "3a", 0, 0, 0], ["I", "6c", 0, 0, 0.2211]], "relaxed_in": "r²SCAN+rVV10", "starting_structure": "a calculated one from the Alexandria database"}, "values": {"electron_mass_mₑ": 0.6, "electron_masses_by_direction_mₑ": {"in the ab plane": 0.43, "along c": 3.1}, "electron_density_of_states_mass_mₑ": 2.1, "effective_density_of_conduction_states_at_300_K_per_cm3": 7.7e+19, "conduction_bottom_at": "Γ", "distance_to_the_next_conduction_band_eV": 0.0, "hole_mass_mₑ": 0.38, "hole_masses_by_direction_mₑ": {"in the ab plane": 0.28, "along c": 1.1}, "hole_density_of_states_mass_mₑ": 0.4, "effective_density_of_valence_states_at_300_K_per_cm3": 6.4e+18, "valence_top_at": "Γ", "distance_to_the_next_valence_band_eV": 1.0}, "ground_state": {"method": "r²SCAN+rVV10", "program": "dft", "energy_above_hull_meV_per_atom": 34, "magnetic_order": "none"}, "notes_on_the_results": {"notes": ["Two bands meet at the conduction bottom, to within 5 meV.", "The remaining notes are on the crystal's structure and ground state.", "The crystal's relaxation moved far from the starting structure.", "The crystal's relaxation began in space group C2/m with 5 atoms in the primitive cell, and ended within 0.03 Å of the higher symmetry of space group R-3m."]}, "run_times": {"this_property": ["r²SCAN+rVV10 single point with band energies, 2 runs (5 atoms, 64 k-points): 6 s (bands at 1 k-point) and 13 s (bands at 102 k-points) on 4 vCPUs (Intel Xeon).", "r²SCAN+rVV10 single point with band energies, 4 runs (5 atoms, 64 k-points): from 7 s to 12 s (both of those: bands at 320 k-points) on 16 vCPUs (Intel Xeon), summing to 36 s.", "BoltzTraP2, band interpolation and Boltzmann transport (5 atoms, 4 bands, 621 irreducible k-points): 8 s on 4 vCPUs (Intel Xeon).", "Together these used 11 vCPU-minutes."]}}